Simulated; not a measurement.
{"formula": "VO2F", "space_group": "Pnma", "property": "orbital make-up of the electronic states", "method": {"name": "r²SCAN+rVV10, with Löwdin's projections of the states", "program": "our DFT code", "known_error": "In our tests on 61 crystals, our DFT code and VASP agreed within 0.05 eV on a centre and 1 point on a share nine times in ten, but another choice of orbitals often changes a share by 10 to 60% of itself, and typically moves a centre by 0.1 eV, or by 0.3 for an early metal's d and 0.7 for a metal's p."}, "notes": ["Our DFT code projects the states on free atoms' orbitals, made orthogonal by Löwdin's method, and our own script averages over energy, so counts and shares are approximate.", "A shell's centre is the mean energy of the middle 80% of its filled states, over all its element's atoms, and its marks are the means around their 10% and 90% points. Its count includes its share of the bonds, so a formally empty shell has one too.", "What a shell has below the lowest energy that is counted, as in the 2s bands of N, O and F, is left out, so its count can be short.", "Energies are from the valence-band top, and states are counted down to −12 eV. A shell may have gaps between its marks, so its centre is a mean and needn't be a level. Weight in a distant band can pull a mark far out, and the centre too.", "The shares of the highest filled and the lowest empty state are means over any states that are degenerate with them. Those within 0.3 eV can differ, since a flatter band nearby can outweigh that state.", "The rest of the states lies in shells that aren't named, such as most elements' outer s, or in no orbital, as between the atoms. Most metals' empty p shells aren't projected on, so their neighbours' counts and shares take in part of that weight.", "The remaining notes are on the crystal's structure and ground state.", "In our tests on thirteen oxides of pentavalent V, the gap in r²SCAN was from 13% narrower than the measured one to 30% wider, and more often wider."], "values": {"filled_shells": {"V 3d": {"electrons_per_atom": 2.8, "centre_eV": -3.33, "lower_mark_eV": -4.7, "upper_mark_eV": -1.5}, "O 2p": {"electrons_per_atom": 4.7, "centre_eV": -2.23, "lower_mark_eV": -4.5, "upper_mark_eV": -0.5}, "F 2p": {"electrons_per_atom": 5.4, "centre_eV": -2.94, "lower_mark_eV": -4.3, "upper_mark_eV": -1.3}}, "shares_within_0.3_eV_of_the_valence_band_top_percent": {"O 2p": 91, "V 3d": 4, "F 2p": 4, "the rest": 1}, "shares_within_0.3_eV_of_the_conduction_band_bottom_percent": {"V 3d": 81, "F 2p": 9, "O 2p": 8, "the rest": 2}, "shares_of_the_highest_filled_state_percent": {"O 2p": 92, "V 3d": 4, "F 2p": 3, "the rest": 1}, "shares_of_the_lowest_empty_state_percent": {"V 3d": 84, "F 2p": 11, "O 2p": 4}}, "structure": {"cell": {"a": 12.562, "b": 3.554, "c": 4.208}, "sites": [["V", "4c", 0.0924, 0.25, 0.1109], ["O", "4c", 0.0927, 0.25, 0.484], ["O", "4c", 0.4373, 0.25, 0.5027], ["F", "4c", 0.2253, 0.25, 0.0048]], "relaxed_in": "r²SCAN+rVV10", "starting_structure": "a calculated one from the Materials Project"}, "ground_state": {"method": "r²SCAN+rVV10", "program": "our DFT code", "energy_above_hull_meV_per_atom": 8, "magnetic_order": "none"}, "notes_on_the_results": {"notes": ["The remaining notes are on the crystal's structure and ground state.", "Another structure of this formula, one from the Materials Project in space group Cc, lies 8 meV per atom below the crystal."]}, "run_times": {"this_property": ["Our DFT code, r²SCAN+rVV10 single point with density of states (16 atoms, 126 k-points, 1,040-point k-mesh for the density of states): 23 s on 16 vCPUs (AMD EPYC)."]}}